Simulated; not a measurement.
{"material": "amorphous SiO₂/largely crystalline HfO₂ with an oxide layer of 75% Zr and 25% Ca", "family": "dipole layers between amorphous silica and largely crystalline hafnia", "design": {"dopant": "Zr", "codopant": "Ca", "share": 25}, "added_cations_1e14_per_cm2": {"Ca": 1.81, "Zr": 5.44}, "method": "Learned potentials made this structure. NEP89 quenched the two films, and PET-MAD relaxed them, and then, with every mass set to 25 u, melted the middle of the stack at 5000 K, held it at 3200 K for 4.5 ps, cooled it to 1400 K in 9 ps and then to 100 K, and relaxed it. r²SCAN at 500 eV (PAW, Γ point, dipole correction) then relaxed it for up to 12 steps, towards 0.12 eV/Å. Atoms tagged 0 stayed where the potentials put them, and those tagged 2 moved as one body. The undoped stacks' and crystalline oxides' values were calculated beforehand in the DFT code, with the same PAW files. A threshold shift is the vacuum step of a blank, which is the same stack with a layer of HfO₂, less this stack's.", "check_against_measurements": "This method missed its check: for six elements, differences between mean shifts were 0.32 V off, where 0.25 was allowed and predicting no change gives 0.44. That supports a large change's direction, and not its size. The other quantities are unchecked. No measured shift was compared for Ca. No measured shift was compared for Zr.", "limits": "There is no silicon channel, gate metal or fixed charge, and the layer was put at the interface by hand. The potentials have no explicit long-range electrostatics. PET-MAD's energies favour large dipoles more than r²SCAN's do, so it probably exaggerates differences between layers. The slab's free faces can set its gap. The melt's height is fixed by an assumed volume for each oxide, which the added thickness mostly repeats.", "note": "This is one small glass. Its step scatters from glass to glass by 0.6 to 1.2 V, depending on the layer, so only the mean of many is a prediction. A state's shares are as the DFT code divides it among the atoms, and another division would give other shares.", "zero_of_the_shifts": "The blank only adds HfO₂ to HfO₂, which should shift nothing, yet its vacuum step lies 0.26 ± 0.05 V from that of the stack with no layer, for an unknown cause. So the zero of these shifts is unsure by about that much, and those from the blank were mostly more negative than the measured ones.", "threshold_shift_of_all_cells_V": {"mean": -0.308, "standard_error": 0.065, "cells": 126, "mean_from_the_stack_with_no_layer": -0.053}, "r2SCAN": {"vacuum_step_hafnia_less_silica_eV": -0.56, "slab_gap_eV": 4.135, "highest_filled_state_shares": {"O": 0.96, "Si": 0.0, "Hf": 0.04, "Zr": 0.0, "Ca": 0.0}, "lowest_empty_state_shares": {"O": 0.32, "Si": 0.03, "Hf": 0.03, "Zr": 0.59, "Ca": 0.03}, "threshold_shift_V": -0.857, "largest_force_left_eV_per_angstrom": 0.092, "dopants": {"Ca": {"effective_coordination_number": 4.83, "oxygen_bond_angstrom": 2.354, "share_of_its_oxygens_on_Si": 0.56, "share_of_its_oxygens_on_Hf": 0.56}, "Zr": {"effective_coordination_number": 5.58, "oxygen_bond_angstrom": 2.098, "share_of_its_oxygens_on_Si": 0.25, "share_of_its_oxygens_on_Hf": 0.62}}, "Si_O_Si_bridges": 44, "oxygens_on_one_Si": 8, "O_O_bonds": 0}, "structure_from_the_learned_potentials": {"cell_angstrom": [10.5, 10.5, 29.0], "elements": "O O O O O O Si O O O O O Si Si O O Si O O Si O O Si Si O O O Si O Si Si O O O O O Si O O O Si O O Si Si Si O Si Si Si Si Si O O Si Si O O O O O Si O O Si O O O O O O O Hf O Hf Hf O Hf Hf Hf O Hf O O O O O O O Hf Hf O Hf Hf O O O O Hf O O O Hf O O O O Hf O O O O O Hf O O O Hf Hf Hf O Hf O O O Hf Hf O O O O O O O O O O Hf Hf O O O Hf O O Zr O O O O Ca O Zr O O Zr O Zr Zr Ca O O O Zr O O", "tags": "1101110100001111010000111111010101100110101000101111100111111001100000012111212122221221212121112122112121121112211121111222212211221222212111221111111111111111111111", "positions_angstrom": [[10.111, 3.04, 11.337], [3.065, 9.749, 12.445], [5.738, 10.232, 6.347], [5.809, 0.084, 12.869], [3.467, 5.317, 13.603], [4.245, 1.025, 10.949], [6.43, 6.566, 7.576], [0.034, 6.726, 12.317], [1.25, 0.537, 7.46], [0.655, 1.933, 5.34], [3.642, 8.702, 6.785], [6.142, 5.999, 9.097], [6.613, 3.947, 13.028], [4.949, 6.535, 10.082], [10.085, 1.214, 9.113], [1.862, 0.187, 16.097], [0.728, 7.141, 7.976], [2.309, 2.016, 9.409], [9.621, 7.134, 5.43], [8.644, 1.46, 8.315], [10.139, 5.967, 7.734], [3.02, 0.403, 5.667], [3.672, 4.479, 12.24], [7.393, 0.116, 12.289], [7.388, 9.613, 11.025], [7.926, 1.5, 11.728], [8.827, 7.573, 10.438], [0.003, 6.782, 13.96], [0.461, 9.756, 5.235], [7.428, 8.011, 11.186], [0.999, 1.764, 8.497], [4.042, 5.476, 10.952], [2.16, 6.698, 7.324], [0.794, 7.27, 9.633], [7.004, 2.861, 14.176], [4.944, 6.432, 6.861], [1.363, 0.512, 5.844], [8.082, 2.592, 9.406], [8.317, 10.236, 13.54], [7.773, 0.113, 8.088], [3.328, 0.744, 9.619], [8.379, 9.39, 5.918], [7.646, 3.989, 11.741], [7.14, 9.61, 6.975], [4.124, 10.233, 6.725], [3.674, 7.267, 7.496], [5.088, 3.661, 12.473], [10.28, 2.947, 6.325], [10.395, 7.627, 10.948], [7.496, 6.816, 14.047], [1.724, 10.053, 11.527], [8.498, 2.804, 10.994], [2.268, 3.536, 12.078], [0.056, 8.493, 7.381], [9.87, 8.713, 5.928], [4.229, 0.446, 12.514], [1.177, 1.012, 12.047], [0.45, 9.065, 11.549], [6.72, 5.426, 13.746], [9.005, 6.655, 14.612], [0.02, 1.827, 18.063], [9.252, 5.818, 6.378], [8.962, 2.128, 6.863], [5.892, 7.498, 10.986], [0.884, 2.618, 12.313], [9.746, 4.379, 5.734], [3.961, 7.389, 9.091], [6.796, 8.162, 7.639], [7.65, 5.815, 6.783], [4.055, 0.388, 8.218], [0.745, 3.134, 7.64], [2.294, 10.05, 10.009], [5.21, 6.692, 22.235], [8.534, 9.512, 19.467], [5.165, 0.373, 18.427], [8.655, 5.36, 17.864], [5.21, 2.808, 23.708], [6.961, 8.191, 19.623], [3.46, 4.104, 23.338], [1.64, 0.42, 18.38], [1.71, 2.809, 23.711], [6.961, 9.356, 23.336], [10.46, 0.326, 21.95], [6.96, 2.855, 21.754], [10.095, 6.768, 18.113], [5.212, 8.061, 23.706], [5.21, 0.001, 23.76], [3.429, 9.87, 18.1], [3.458, 2.854, 21.754], [5.429, 7.82, 16.595], [3.46, 9.355, 23.336], [5.385, 6.797, 20.166], [6.958, 4.105, 23.338], [0.013, 3.134, 19.623], [10.409, 9.812, 17.898], [3.436, 4.671, 18.105], [3.46, 0.327, 21.947], [1.574, 9.613, 19.943], [8.708, 6.691, 22.236], [10.464, 8.105, 21.75], [8.404, 1.012, 16.183], [1.708, 1.757, 20.042], [10.46, 9.352, 23.337], [1.641, 4.295, 19.8], [3.461, 5.577, 21.949], [4.152, 7.312, 18.132], [5.189, 1.656, 20.06], [1.71, 6.691, 22.234], [2.195, 3.309, 15.766], [0.586, 5.344, 14.471], [1.702, 8.04, 17.999], [8.71, 8.06, 23.707], [8.71, 0.002, 23.765], [6.93, 2.991, 19.681], [6.721, 4.142, 17.882], [7.029, 6.754, 18.037], [10.461, 2.852, 21.756], [8.852, 0.606, 18.193], [10.368, 8.31, 19.483], [3.37, 3.154, 19.616], [3.739, 1.34, 13.769], [5.211, 1.442, 22.236], [3.461, 8.104, 21.752], [1.71, 5.25, 23.762], [5.21, 5.251, 23.763], [5.25, 5.562, 18.528], [1.71, 1.441, 22.238], [8.711, 2.81, 23.711], [5.211, 9.416, 19.881], [6.944, 1.618, 18.181], [8.706, 5.25, 23.764], [6.959, 5.577, 21.949], [1.746, 6.937, 20.099], [6.964, 8.105, 21.751], [1.71, 8.059, 23.705], [6.962, 0.329, 21.948], [1.711, 0.0, 23.764], [3.302, 8.439, 19.637], [10.459, 4.105, 23.34], [2.248, 6.3, 16.291], [5.196, 4.121, 19.947], [8.675, 7.078, 20.168], [8.712, 1.442, 22.239], [10.458, 5.577, 21.95], [3.995, 8.624, 15.513], [6.85, 2.762, 16.195], [5.188, 5.848, 16.342], [6.752, 7.809, 15.076], [8.729, 4.233, 19.503], [8.752, 1.736, 20.036], [10.182, 0.289, 14.594], [7.713, 7.636, 12.704], [3.572, 4.933, 15.552], [6.416, 9.326, 17.625], [8.653, 4.054, 16.203], [3.511, 1.648, 15.739], [0.285, 2.55, 13.872], [1.626, 5.89, 18.25], [2.128, 8.494, 16.102], [6.806, 10.143, 15.15], [0.227, 4.424, 17.624], [4.841, 3.304, 15.806], [5.341, 0.917, 16.295], [0.195, 3.815, 15.559], [3.387, 1.836, 18.017], [0.718, 8.114, 14.612]]}, "structure_after_r2SCAN": {"cell_angstrom": [10.5, 10.5, 29.0], "elements": "O O O O O O Si O O O O O Si Si O O Si O O Si O O Si Si O O O Si O Si Si O O O O O Si O O O Si O O Si Si Si O Si Si Si Si Si O O Si Si O O O O O Si O O Si O O O O O O O Hf O Hf Hf O Hf Hf Hf O Hf O O O O O O O Hf Hf O Hf Hf O O O O Hf O O O Hf O O O O Hf O O O O O Hf O O O Hf Hf Hf O Hf O O O Hf Hf O O O O O O O O O O Hf Hf O O O Hf O O Zr O O O O Ca O Zr O O Zr O Zr Zr Ca O O O Zr O O", "tags": "1101110100001111010000111111010101100110101000101111100111111001100000012111212122221221212121112122112121121112211121111222212211221222212111221111111111111111111111", "positions_angstrom": [[10.043, 3.036, 11.247], [3.006, 9.724, 12.359], [5.738, 10.232, 6.347], [5.761, 0.042, 12.76], [3.354, 5.342, 13.431], [4.24, 0.985, 10.872], [6.43, 6.566, 7.576], [-0.064, 6.672, 12.206], [1.25, 0.537, 7.46], [0.655, 1.933, 5.34], [3.642, 8.702, 6.785], [6.142, 5.999, 9.097], [6.536, 3.996, 12.855], [4.934, 6.523, 10.064], [10.081, 1.213, 9.107], [1.777, 0.25, 15.838], [0.728, 7.141, 7.976], [2.305, 2.016, 9.398], [9.621, 7.134, 5.43], [8.644, 1.46, 8.315], [10.139, 5.967, 7.734], [3.02, 0.403, 5.667], [3.59, 4.461, 12.111], [7.327, 0.12, 12.136], [7.323, 9.622, 10.868], [7.786, 1.536, 11.589], [8.8, 7.599, 10.273], [-0.1, 6.743, 13.847], [0.461, 9.756, 5.235], [7.411, 8.024, 11.052], [0.999, 1.764, 8.497], [3.982, 5.452, 10.835], [2.16, 6.698, 7.324], [0.804, 7.251, 9.616], [6.968, 2.902, 13.966], [4.944, 6.432, 6.861], [1.363, 0.512, 5.844], [8.057, 2.626, 9.318], [8.28, 10.241, 13.357], [7.773, 0.113, 8.088], [3.294, 0.724, 9.585], [8.379, 9.39, 5.918], [7.583, 4.05, 11.587], [7.14, 9.61, 6.975], [4.124, 10.233, 6.725], [3.674, 7.267, 7.496], [5.016, 3.668, 12.331], [10.28, 2.947, 6.325], [10.338, 7.616, 10.874], [7.433, 6.847, 13.868], [1.664, 10.029, 11.447], [8.432, 2.836, 10.908], [2.196, 3.515, 11.946], [0.056, 8.493, 7.381], [9.87, 8.713, 5.928], [4.185, 0.406, 12.416], [1.118, 0.996, 11.925], [0.392, 9.045, 11.483], [6.622, 5.484, 13.55], [8.902, 6.638, 14.52], [-0.043, 1.964, 17.717], [9.252, 5.818, 6.378], [8.962, 2.128, 6.863], [5.862, 7.496, 10.968], [0.824, 2.6, 12.2], [9.746, 4.379, 5.734], [3.961, 7.389, 9.091], [6.796, 8.162, 7.639], [7.65, 5.815, 6.783], [4.055, 0.388, 8.218], [0.745, 3.134, 7.64], [2.246, 10.032, 9.934], [5.132, 6.799, 21.932], [8.447, 9.612, 19.171], [5.096, 0.46, 18.159], [8.572, 5.483, 17.609], [5.131, 2.915, 23.405], [6.888, 8.286, 19.324], [3.381, 4.211, 23.035], [1.562, 0.51, 18.108], [1.632, 2.916, 23.407], [6.882, 9.462, 23.032], [10.382, 0.432, 21.646], [6.881, 2.962, 21.45], [10.026, 6.886, 17.816], [5.134, 8.168, 23.403], [5.131, 0.108, 23.457], [3.352, 9.973, 17.833], [3.379, 2.961, 21.45], [5.328, 7.894, 16.315], [3.381, 9.462, 23.032], [5.302, 6.908, 19.862], [6.879, 4.212, 23.035], [-0.056, 3.258, 19.323], [10.334, 9.927, 17.637], [3.354, 4.758, 17.806], [3.381, 0.434, 21.643], [1.499, 9.717, 19.672], [8.629, 6.798, 21.933], [10.385, 8.212, 21.446], [8.363, 1.086, 15.933], [1.613, 1.865, 19.737], [10.382, 9.459, 23.034], [1.577, 4.409, 19.53], [3.382, 5.684, 21.646], [4.036, 7.402, 17.838], [5.116, 1.763, 19.768], [1.631, 6.798, 21.93], [2.116, 3.347, 15.593], [0.471, 5.306, 14.362], [1.609, 8.172, 17.73], [8.632, 8.167, 23.404], [8.631, 0.108, 23.462], [6.848, 3.1, 19.396], [6.623, 4.24, 17.623], [6.934, 6.844, 17.747], [10.382, 2.959, 21.453], [8.789, 0.721, 17.926], [10.287, 8.425, 19.193], [3.288, 3.256, 19.332], [3.669, 1.377, 13.579], [5.132, 1.548, 21.932], [3.382, 8.211, 21.448], [1.631, 5.357, 23.458], [5.131, 5.358, 23.459], [5.162, 5.653, 18.252], [1.631, 1.548, 21.934], [8.633, 2.917, 23.407], [5.142, 9.518, 19.599], [6.875, 1.707, 17.914], [8.628, 5.357, 23.461], [6.88, 5.684, 21.645], [1.675, 7.043, 19.808], [6.885, 8.212, 21.447], [1.631, 8.166, 23.402], [6.884, 0.436, 21.644], [1.632, 0.107, 23.46], [3.228, 8.545, 19.353], [10.38, 4.212, 23.036], [2.177, 6.41, 16.037], [5.104, 4.227, 19.674], [8.594, 7.162, 19.848], [8.633, 1.549, 21.936], [10.379, 5.684, 21.647], [3.931, 8.752, 15.24], [6.746, 2.841, 15.965], [5.1, 5.927, 16.074], [6.662, 7.886, 14.815], [8.641, 4.337, 19.228], [8.696, 1.847, 19.731], [10.129, 0.291, 14.428], [7.799, 7.638, 12.541], [3.468, 4.971, 15.377], [6.33, 9.399, 17.335], [8.568, 4.097, 16.012], [3.422, 1.702, 15.538], [0.224, 2.513, 13.74], [1.54, 6.016, 17.984], [2.069, 8.548, 15.828], [6.776, 10.205, 14.987], [0.137, 4.539, 17.416], [4.768, 3.372, 15.565], [5.279, 0.998, 16.045], [0.076, 3.75, 15.435], [3.324, 1.92, 17.752], [0.603, 8.11, 14.423]]}, "run_times": ["melt and quench of 2 cells with the learned potential PET-MAD, 64 runs (166 atoms): 1,982 to 6,646 s each on 4 vCPUs (AMD EPYC, Intel Xeon).", "r²SCAN relaxation, 126 runs (166 atoms): 110 to 870 s each on 16 vCPUs (AMD EPYC, Intel Xeon).", "HSE06 single point, 4 runs (166 atoms): 451 to 991 s each on 16 vCPUs (AMD EPYC, Intel Xeon)."]}